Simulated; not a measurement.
{"material": "amorphous Pb₁₄Te₈₆ oxide", "family": "optical oxide films and glasses", "design": {"base": "Te", "second": "Pb", "second_percent": 14, "third": null, "third_percent": 0, "fourth": null, "fourth_percent": 0}, "nominal_atomic_percent": {"O": 65.03, "Pb": 4.9, "Te": 30.07}, "method": "One cell of this glass, which learned potentials quenched from the melt and DFT then relaxed. One cell's values scatter about the glass's. Springs kept the hot anions from pairing. So fast a quench leaves more disorder than a real glass has, and the composition may really crystallise or unmix. VASP then calculated the cells in r²SCAN+rVV10 at one k-point, without spin. A cell counts as relaxed if no force is over 0.15 eV/Å. A learned potential proposes how the ions follow a strain or a field, and directions in which it slides are pinned. That can leave one cell's modulus a fifth too high. The moduli are Voigt's averages, an upper bound. Neighbours are counted within 1.32 times the cation's usual distance to its three nearest anions, and their means are over the cations. The mean bond length averages each kind of bond's median. The formation energy is from the elements' crystals and molecules, whose runs had their own cutoff and k-meshes, with no correction. The electrons' responses are plain r²SCAN's. The spectrum is of independent electrons on a finer mesh, with the empty bands raised by HSE06's shift. Tauc's line is fitted where α is 30,000 to 200,000 per cm, and no gap is given where it ends well below the cells' lowest transitions. The index is at 633 nm, from ε∞ in a finite field, with that spectrum's dispersion.", "check_against_measurements": {"summary": "Against measurements on dense films and bulk glasses of oxides and oxynitrides, this method's mean error, and its root-mean-square error in a change, were: density 1% low and 5% (45 cases); Young's modulus 18% low and 21% (29 cases); index 1% high and 3% (34 cases); dielectric constant κ 3% low and 37% (76 cases); Tauc gap 13% low and 23% (31 cases, and 1 with no value). Over amorphous materials of all sorts, they were 1% high and 2% for 50 bond lengths, and 1% high and 13% for 53 coordination numbers. No formation energy or thermal conductivity was compared.", "properties": {"density": {"bar": "met", "least_change_taken_as_resolved": "12%"}, "Young's modulus": {"bar": "missed, with an error in a change of 21% (23% among films), against a bar of 11% and 64% for predicting no change", "least_change_taken_as_resolved": "26%"}, "refractive index": {"bar": "missed, with an error in a change of 4.1% among films, against a bar of 3.5% and 19% for predicting no change", "least_change_taken_as_resolved": "7%"}, "dielectric constant κ": {"bar": "missed, with an error in a change of 37% (45% among films), against a bar of 15% and 90% for predicting no change", "least_change_taken_as_resolved": "57%"}, "Tauc gap": {"bar": "missed, with an error in a change of 23%, against a bar of 9% and 39% for predicting no change", "least_change_taken_as_resolved": "26%"}, "mean bond length": {"bar": "missed, with an error in a change of 2.7% among films, against a bar of 2% and 22% for predicting no change", "least_change_taken_as_resolved": "4%"}, "mean coordination number": {"bar": "missed, with an error in a change of 13% (15% among films), against a bar of 10% and 69% for predicting no change", "least_change_taken_as_resolved": "17%"}}}, "atoms_in_the_cell": {"O": 65, "Pb": 5, "Te": 30}, "density_g_per_cm3": 5.973, "youngs_modulus_gpa": 47.096, "mean_coordination": 4.429, "mean_bond_length_angstrom": 2.099, "formation_energy_ev_per_atom": -1.133, "static_dielectric_constant": 24.139, "refractive_index": 2.218, "tauc_gap_ev": 3.697, "bulk_modulus_gpa": 31.776, "shear_modulus_gpa": 18.794, "electronic_dielectric_constant": 4.627, "hse06_gap_between_levels_at_gamma_ev": 3.951, "failures": [], "structure_from_the_learned_potential": {"cubic_cell_side_angstrom": 11.671, "positions_angstrom": {"O": [[2.728, 6.513, 9.5], [7.716, 0.185, 2.807], [0.496, 2.617, 8.922], [3.377, 4.611, 11.237], [2.11, 9.976, 6.011], [11.086, 10.045, 10.194], [4.616, 9.239, 6.213], [5.468, 8.109, 2.072], [9.81, 3.208, 1.72], [6.434, 10.801, 5.087], [11.412, 1.371, 0.145], [5.435, 10.02, 0.079], [6.84, 2.669, 2.654], [0.299, 3.289, 3.46], [7.083, 3.442, 0.198], [9.228, 2.553, 10.597], [0.923, 11.594, 7.658], [8.1, 8.402, 5.013], [5.85, 10.868, 9.14], [7.427, 6.371, 6.641], [10.042, 10.069, 7.374], [10.484, 4.954, 8.907], [8.012, 0.955, 6.703], [3.86, 10.227, 3.799], [2.135, 7.769, 3.337], [6.609, 6.053, 3.987], [9.917, 10.021, 2.608], [2.52, 7.296, 6.097], [3.65, 4.342, 8.278], [11.076, 5.519, 2.701], [1.617, 0.343, 10.074], [9.065, 10.832, 4.99], [3.505, 10.884, 8.011], [10.595, 1.187, 7.118], [4.53, 7.452, 11.069], [7.496, 3.739, 5.558], [1.301, 0.729, 2.873], [2.563, 9.273, 10.066], [0.568, 8.978, 7.79], [3.135, 9.699, 1.456], [5.264, 2.495, 6.674], [3.914, 0.583, 0.954], [4.97, 6.909, 7.958], [11.142, 3.77, 6.301], [2.962, 3.198, 2.19], [0.441, 7.425, 10.231], [6.564, 5.942, 0.332], [9.551, 8.615, 0.236], [2.156, 2.398, 11.647], [11.598, 6.408, 6.802], [4.303, 1.478, 9.376], [8.447, 11.334, 8.946], [0.657, 8.951, 1.28], [3.24, 5.285, 4.137], [8.94, 11.261, 0.062], [5.089, 0.985, 3.851], [9.569, 5.75, 0.275], [2.597, 2.555, 4.791], [8.692, 7.091, 2.631], [6.663, 4.244, 8.277], [5.059, 4.542, 1.984], [9.702, 2.139, 4.745], [7.502, 7.419, 9.307], [11.642, 8.489, 5.066], [6.898, 0.791, 11.039]], "Pb": [[11.29, 3.628, 11.287], [3.039, 2.266, 7.626], [6.596, 1.851, 8.687], [8.282, 5.225, 9.967], [4.48, 7.356, 4.113]], "Te": [[3.989, 11.273, 9.793], [1.683, 9.511, 2.768], [10.938, 8.477, 9.18], [11.494, 0.836, 8.945], [10.158, 3.95, 3.384], [4.58, 11.134, 5.285], [9.43, 2.577, 6.57], [0.958, 6.872, 5.112], [0.151, 10.279, 6.319], [6.116, 7.911, 0.341], [2.342, 7.73, 11.01], [4.765, 10.775, 1.754], [7.425, 10.659, 10.402], [6.966, 1.444, 4.084], [4.351, 5.48, 9.589], [6.631, 7.772, 7.698], [0.26, 4.736, 7.775], [0.916, 1.711, 4.368], [3.922, 3.036, 0.495], [3.06, 8.932, 7.338], [1.454, 0.624, 0.314], [10.263, 6.952, 1.512], [8.321, 1.831, 0.413], [3.992, 3.655, 3.758], [8.271, 10.735, 6.864], [8.266, 6.564, 4.669], [10.494, 10.214, 0.63], [5.973, 4.297, 6.516], [6.954, 4.643, 1.764], [8.196, 9.999, 3.487]]}}, "structure_relaxed_by_dft": {"cubic_cell_side_angstrom": 11.796, "positions_angstrom": {"O": [[2.79, 6.57, 9.626], [7.823, 0.209, 2.91], [0.412, 2.633, 9.05], [3.416, 4.636, 11.343], [2.14, 10.094, 6.112], [11.221, 10.121, 10.36], [4.653, 9.325, 6.273], [5.511, 8.161, 2.071], [9.894, 3.199, 1.693], [6.53, 10.887, 5.155], [11.557, 1.375, 0.122], [5.452, 10.088, 0.086], [6.963, 2.726, 2.752], [0.226, 3.277, 3.439], [7.134, 3.452, 0.238], [9.295, 2.558, 10.753], [0.96, 11.73, 7.746], [8.065, 8.455, 5.029], [5.933, 11.003, 9.274], [7.433, 6.405, 6.656], [10.185, 10.233, 7.451], [10.554, 5.063, 8.97], [8.16, 0.888, 6.801], [3.955, 10.33, 3.859], [2.158, 7.899, 3.397], [6.66, 6.081, 3.975], [9.975, 10.209, 2.644], [2.558, 7.406, 6.161], [3.692, 4.401, 8.38], [11.091, 5.527, 2.709], [1.62, 0.394, 10.146], [9.172, 10.868, 5.068], [3.593, 10.977, 8.093], [10.779, 1.219, 7.171], [4.565, 7.502, 11.221], [7.55, 3.729, 5.672], [1.361, 0.793, 2.856], [2.677, 9.354, 10.17], [0.581, 9.127, 7.91], [3.152, 9.799, 1.5], [5.309, 2.519, 6.792], [3.951, 0.556, 0.933], [5.042, 6.955, 8.088], [11.181, 3.868, 6.389], [2.982, 3.296, 2.173], [0.515, 7.546, 10.29], [6.603, 5.998, 0.353], [9.664, 8.718, 0.332], [2.183, 2.415, 11.762], [11.795, 6.475, 6.898], [4.385, 1.455, 9.425], [8.535, 11.417, 9.065], [0.631, 9.094, 1.379], [3.298, 5.37, 4.128], [9.03, 11.363, 0.075], [5.192, 0.987, 3.92], [9.627, 5.877, 0.276], [2.572, 2.671, 4.773], [8.782, 7.187, 2.656], [6.693, 4.285, 8.377], [5.123, 4.54, 1.988], [9.804, 2.15, 4.826], [7.605, 7.428, 9.331], [0.003, 8.596, 5.213], [6.999, 0.798, 11.144]], "Pb": [[11.365, 3.621, 11.399], [3.118, 2.313, 7.712], [6.695, 1.853, 8.748], [8.359, 5.291, 10.057], [4.52, 7.465, 4.117]], "Te": [[4.089, 11.389, 9.86], [1.714, 9.629, 2.815], [11.104, 8.597, 9.297], [11.634, 0.833, 9.02], [10.22, 3.951, 3.359], [4.688, 11.234, 5.323], [9.565, 2.561, 6.64], [0.986, 6.99, 5.209], [0.19, 10.412, 6.426], [6.146, 7.974, 0.348], [2.411, 7.816, 11.097], [4.787, 10.878, 1.725], [7.538, 10.794, 10.533], [7.047, 1.486, 4.147], [4.404, 5.531, 9.676], [6.698, 7.796, 7.748], [0.204, 4.795, 7.857], [0.936, 1.749, 4.348], [3.926, 3.084, 0.489], [3.118, 9.055, 7.397], [1.471, 0.645, 0.251], [10.343, 7.028, 1.535], [8.375, 1.862, 0.431], [4.004, 3.728, 3.751], [8.405, 10.812, 6.942], [8.299, 6.641, 4.661], [10.578, 10.333, 0.695], [6.038, 4.315, 6.598], [7.001, 4.702, 1.765], [8.264, 10.153, 3.546]]}}, "run_times": ["melt and quench on the learned potential PET-MAD-S 1.6 (with VASP's single points, to correct its pressure), 6 runs (100 atoms): 4,079 to 9,696 s each on 4 vCPUs (AMD EPYC, Intel Xeon).", "r²SCAN+rVV10 relaxation in VASP, 6 runs (100 atoms): 768 to 2,795 s each on 16 vCPUs (AMD EPYC).", "r²SCAN response to a field in VASP, 4 runs (100 atoms): 1,181 to 2,513 s each on 16 vCPUs (AMD EPYC, Intel Xeon).", "r²SCAN response to a field in VASP (again, by damped steps, as the Born charges had missed their sum rule), 2 runs (100 atoms): 1,858 to 5,515 s each on 16 vCPUs (AMD EPYC, Intel Xeon).", "r²SCAN+rVV10 force constants in VASP, 4 runs (100 atoms): 563 to 1,063 s each on 16 vCPUs (AMD EPYC).", "r²SCAN+rVV10 elastic constants in VASP, 6 runs (100 atoms): 1,126 to 2,428 s each on 16 vCPUs (AMD EPYC, Intel Xeon).", "HSE06 levels in VASP, 4 runs (100 atoms): 247 to 345 s each on 16 vCPUs (AMD EPYC).", "r²SCAN optical spectrum in VASP, 4 runs (100 atoms): 660 to 896 s each on 16 vCPUs (AMD EPYC)."]}